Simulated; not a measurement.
{"formula": "RbHf2Br9", "space_group": "P2/c", "property": "refractive index and optical absorption", "method": {"name": "r²SCAN+rVV10 by independent particles, moved to HSE06's gap, without excitons, local fields, phonons or spin–orbit coupling", "program": "dft", "known_error": "In our tests on 54 crystals with direct gaps over 1.2 eV, it missed the refractive index measured below the gap by 3% on average, while Abbe numbers were about a quarter too high, and absorption near the edge was often only half the measured."}, "notes": ["The onsets rest on HSE06's gap, which is too narrow in such halides, and leave out excitons, which lower a real edge and so take back part of that error. In our tests on five, that gap lay from 1.5 eV under the measured edge of absorption to 0.3 above it.", "Coordinates of k are in the reciprocal axes of the conventional cell.", "The remaining notes are on the crystal's structure and ground state.", "The gap of a halide in r²SCAN+rVV10 is typically 25 to 35% too narrow, by our tests."], "caution": "Some of these results are doubtful; see the notes after them.", "values": {"refractive_index_at_long_wavelengths": 1.96, "electronic_permittivity": 3.86, "refractive_index_at_589_nm": 2.03, "refractive_index_at_589_nm_by_polarisation": {"along b": 2.02, "at 45° from a": 2.03, "at 23° from c": 2.04}, "birefringence_at_long_wavelengths": 0.012, "birefringence_at_589_nm": 0.014, "abbe_number": 20, "onset_of_direct_absorption_at_1_per_μm_eV": 4.26, "onset_above_band_gap_eV": 0.18, "onset_of_direct_absorption_at_10_per_μm_eV": 4.42, "direct_absorption_at_589_nm_per_μm": 0, "efficiency_of_an_ideal_solar_cell_0.5_μm_thick_by_direct_absorption_percent": 0.0}, "structure": {"cell": {"a": 9.884, "b": 6.639, "c": 12.816, "beta": 112.66}, "sites": [["Rb", "2e", 0, 0.0885, 0.25], ["Hf", "4g", 0.3222, 0.2433, 0.6315], ["Br", "2f", 0.5, 0.4535, 0.25], ["Br", "4g", 0.1034, 0.3977, 0.6552], ["Br", "4g", 0.2001, 0.0884, 0.0548], ["Br", "4g", 0.2904, 0.4007, 0.4469], ["Br", "4g", 0.4124, 0.0873, 0.8464]], "relaxed_in": "r²SCAN+rVV10", "starting_structure": "a calculated one from the Materials Project"}, "ground_state": {"method": "r²SCAN+rVV10", "program": "dft", "energy_above_hull_meV_per_atom": 3, "magnetic_order": "none"}, "notes_on_the_results": {"notes": ["Every transition is moved up by 0.75 eV, which makes the least direct gap 4.22 eV, as in HSE06. The band gap in HSE06 is 4.08 eV, and without phonons nothing is absorbed between the two.", "The transition across r²SCAN+rVV10's least direct gap, at a point near k = (0.42, 0.2, 0.07), is weak: its Kane energy 2|p|²/m is 0.02 eV, as a mean over polarisations. The first transition at that point whose mean Kane energy is 1 eV or more lies 0.52 eV higher.", "The polarisations' onsets lie close together: their spread, from where one reaches 1 per μm to where all do, is 0.05 eV.", "Up to 11 eV, the mean ε₂, smoothed by 0.1 eV, has peaks of 5.2 at 4.9 eV, 4.8 at 7.2 eV and 4.6 at 9.2 eV.", "Spin–orbit coupling, which is left out, narrows the least direct gap by 0.16 eV, and may move the onsets by as much."]}, "run_times": {"this_property": ["HSE06 single point with band energies (24 atoms, 9 k-points, bands at 9 k-points): 74 s on 16 vCPUs (AMD EPYC).", "r²SCAN+rVV10 single point with independent-particle optics, 2 runs (24 atoms, 24 k-points): 30 s (1 k-point for the optics, 75 empty bands) and 7.2 min (154 empty bands, k·p interpolation between the k-points) on 16 vCPUs (AMD EPYC).", "Together these used 2.4 vCPU-hours."]}}